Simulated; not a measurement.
{"formula": "CsCuS", "space_group": "Cmcm", "property": "effective masses", "method": {"name": "r²SCAN+rVV10 without spin–orbit coupling or phonons, as the bare bands' conductivity masses, averaged over each edge's carriers at 300 K", "program": "The DFT code and BoltzTraP2 26.3.1", "known_error": "In our tests against HSE06 with spin–orbit coupling, r²SCAN's mean masses were 8% off for the electrons of 12 semiconductors and 13% off for the holes of nine, which were mostly too light."}, "notes": ["A carrier's mass is the harmonic mean over directions.", "The distance to the next band is the least at one k-point, among the states within 0.1 eV of the edge.", "The remaining notes are on the crystal's structure and ground state.", "r²SCAN+rVV10 puts Cu's and Ag's filled d levels too high, so such a compound's gap is typically 0.6 to 1.1 eV too narrow, and can close."], "caution": "The crystal's structure or ground state is in some doubt; see the notes after the results.", "values": {"electron_mass_mₑ": 0.38, "electron_masses_by_direction_mₑ": {"along c": 0.18, "along a": 0.89, "along b": 0.98}, "electron_density_of_states_mass_mₑ": 0.52, "effective_density_of_conduction_states_at_300_K_per_cm3": 9.4e+18, "conduction_bottom_at": "Γ", "distance_to_the_next_conduction_band_eV": 0.41, "hole_mass_mₑ": 0.7, "hole_masses_by_direction_mₑ": {"along c": 0.24, "along a": 5.3, "along b": 38}, "hole_density_of_states_mass_mₑ": 2.3, "effective_density_of_valence_states_at_300_K_per_cm3": 8.8e+19, "valence_top_at": "Γ", "distance_to_the_next_valence_band_eV": 0.25}, "structure": {"cell": {"a": 5.242, "b": 14.818, "c": 5.039}, "sites": [["Cs", "4c", 0, 0.3519, 0.25], ["Cu", "4a", 0, 0, 0], ["S", "4c", 0, 0.117, 0.25]], "relaxed_in": "r²SCAN+rVV10", "starting_structure": "a calculated one from the Alexandria database"}, "ground_state": {"method": "r²SCAN+rVV10", "program": "dft", "energy_above_hull_meV_per_atom": 0, "magnetic_order": "none"}, "notes_on_the_results": {"notes": ["The remaining notes are on the crystal's structure and ground state.", "Only estimates put some other structures of this formula higher, so one may still be lower. They rest partly on a stored DFT result in the DFT code's r²SCAN, shifted by a fit to the scale of the DFT code's r²SCAN+rVV10, and partly on structures that a learned potential relaxed, and DFT didn't."]}, "run_times": {"this_property": ["r²SCAN+rVV10 single point with band energies, 2 runs (6 atoms, 75 k-points): 11 s (bands at 58 k-points) and 20 s (bands at 118 k-points) on 4 vCPUs.", "r²SCAN+rVV10 single point with band energies, 4 runs (6 atoms, 75 k-points): from 4 s to 8 s (both of those: bands at 250 k-points) on 16 vCPUs, summing to 25 s.", "BoltzTraP2, band interpolation and Boltzmann transport (6 atoms, 4 bands, 652 irreducible k-points): 21 s on 4 vCPUs (AMD EPYC).", "Together these used 10 vCPU-minutes."]}}